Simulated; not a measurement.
{"formula": "CeO2", "space_group": "Fm-3m", "property": "point defect", "of": {"defect": "interstitial Li"}, "method": {"name": "r²SCAN supercell at one k-point, searched from several starting structures in PBEsol, corrected for its size, and set against HSE06's band edges, with the energies of the states that are stable or nearly so from a larger supercell of 117 atoms", "program": "VASP 6.6.1, with our DFT code for the band edges and the permittivity, and pydefect 0.10.1 for the correction", "known_error": "This sort of defect wasn't checked systematically, but donors' levels deeper than 0.1 eV were 0.4 eV from measured ones on average, and anion vacancies' 0.6 eV; formation energies were 0.5 eV off for Schottky and Frenkel pairs, nearly all in halides, and a like calculation of neutral oxygen vacancies was 0.8 eV off; those tests had no larger supercell."}, "notes": ["Charges from +1 to −1 were calculated, in a supercell of 60 atoms whose images lie 10.2 Å apart. There, at one mean-value k-point, away from Γ, VASP relaxed four defect structures with PBEsol, and then, with r²SCAN, the best at each charge that the defect held. A relaxation stops, often at its first step in the second functional, once it is predicted to gain under 4 meV more in the first or 8 meV in the second, and that gain is counted. One that runs out of steps may have up to 50 meV left. The size correction (after Kumagai and Oba) uses a static permittivity of 29.", "The remaining notes are on the crystal's structure and ground state.", "The gap in r²SCAN is typically 20 to 30% too narrow, by our tests."], "caution": "Some of these results are doubtful; see the notes after them.", "structure": {"cell": {"a": 5.438}, "sites": [["Ce", "4a", 0, 0, 0], ["O", "8c", 0.25, 0.25, 0.25]], "relaxed_in": "r²SCAN", "starting_structure": "a measured one from the Crystallography Open Database"}, "values": {"host_band_gap_eV": 3.51, "stable_charges": [1], "further_charges_may_be_stable": true, "transition_levels": [], "formation_energy_with_fermi_level_at_valence_band_top_eV": {"+1": -1.81}, "formation_energy_with_fermi_level_in_mid_gap_eV": -0.06, "growth_for_these_energies": {"favours_the_defect": "most", "chemical_potentials_from_elements_at_0_K_eV": {"Li": -1.35}, "in_equilibrium_with": ["solid Ce₁₁O₂₀ from the Materials Project", "solid Li₂O from the Materials Project"]}}, "ground_state": {"method": "r²SCAN", "program": "our DFT code", "energy_above_hull_meV_per_atom": 0, "magnetic_order": "none"}, "notes_on_the_results": {"notes": ["Aligned by the mean electrostatic potential, HSE06's valence-band top lies 0.56 eV below r²SCAN's, and its conduction-band bottom 0.79 eV above r²SCAN's, whose gap is 2.16 eV with the supercell's settings. Unless it is said below, a deep level stays put while those edges move, so its depth changes by that edge's shift.", "With r²SCAN, VASP also relaxed the states that are stable or nearly so in a larger supercell, of 117 atoms whose images lie 12.8 Å apart, and corrected them likewise. That changed their energies by +0.02 eV at +1 and 0.00 eV at 0 with the electron trapped. The results include those changes, while the structures, the relaxation that follows a capture and any other state's energy are the first cell's. Counting from the valence-band top, the first cell alone gave (+1/0) at 3.22 eV. Not all of that is settled.", "It isn't known whether the defect can turn negative.", "At a charge of +1, it has 8 O at 2.29 to 2.32 Å and 1 Ce at 2.79 Å. At a charge of 0 the defect has the localised electron. 84% of its orbital is on one Ce. The Ce's 8 bonds to O, of 2.31 to 2.39 Å, lengthen by 0.05 Å.", "From its element at 0 K, whatever else that would form, it costs 1.35 eV less.", "The following capture's numbers are only for information, and aren't settled, since the energy of one of its two charges isn't. At a charge of 0 the defect can capture a hole from the valence-band top, which frees 3.21 eV. The atoms then move, by 0.8 amu^½ Å in mass-weighted distance, and give 0.42 eV to phonons, so the emission peaks at 2.79 eV. Of that relaxation, 0.20 eV is the correction for the cell's size, mostly for the ions' polarisation beyond it. The motion and its forces are only those within the cell. By the forces that set off that motion, the phonons' mean energy is 64 meV, and so the Huang–Rhys factor is 6.5. That makes the band 0.39 eV wide at half its height in the cold, and 0.42 eV at 300 K. The two states' parabolas cross 4.7 eV up, which is the classical barrier to capture without light. Any error in HSE06's gap passes into these energies.", "Much of the conduction-band bottom lies on Ce, whose 4f levels r²SCAN misplaces, so the defect's levels are less sure than usual.", "An electron traps itself beside it by 0.31 eV, and in the perfect crystal by 0.26 eV, so the defect hardly binds it, and the energy and levels at a charge of 0 aren't counted.", "These numbers aren't settled, and are only for information. With the Fermi level at the valence-band top, the formation energy came out at 1.39 eV at a charge of 0. A localised carrier's energy is from an orbital of the distorted cell without it, and moves with its band edge from r²SCAN to HSE06. Counted from the valence-band top, the runs put the level (+1/0) at 3.21 eV.", "O₂ is taken as no richer than at 1000 K and 1 bar, and all else is at 0 K. With the Fermi level less than 1.81 eV above the valence-band top its energy is below zero, so it would form until it had pushed the Fermi level back.", "Only the nearest neighbours are listed, so longer bonds may be left out. HSE06 often makes so wide a gap too narrow, by a few tenths of an eV or, in the widest, by over 2 eV, so levels may lie further from one edge or both than is given, and one just inside the true gap may be missed. The edges' error also passes into the formation energies of charged states, and of those with a shallow or localised carrier."]}, "run_times": {"this_property": ["Our DFT code, r²SCAN single point (3 atoms, 6×6×6 k-mesh): 2 s on 4 vCPUs (AMD EPYC).", "Our DFT code, HSE06 single point with band energies (3 atoms, 6×6×6 k-mesh, bands at 4 k-points): 15 s on 16 vCPUs (AMD EPYC).", "Our DFT code, r²SCAN single point with band energies (3 atoms, 432 k-points, bands at 4 k-points): 3 s on 4 vCPUs (AMD EPYC).", "Our DFT code, r²SCAN DFPT Γ-point phonons, permittivity and Born charges with their ground state (3 atoms, 7×7×7 k-mesh, 8×8×8 k-mesh for the field's response in a reduced basis, 12×12×12 k-mesh for the sum of the electric susceptibility): 41 s on 4 vCPUs (AMD EPYC).", "pydefect, finite-size charge corrections, 9 runs: 2 to 3 s each on 4 vCPUs, summing to 20 s.", "Its runs, timed or not, include those on the perfect crystal, and any on an element, but not those behind its hull of competing phases."]}}